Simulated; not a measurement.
{"formula": "BaLaCuTe3", "space_group": "Pnma", "property": "Bader charges", "method": {"name": "r²SCAN+rVV10, with Bader's analysis of the density", "program": "our DFT code", "known_error": "In our tests on over 100 crystals, our DFT code's and VASP's mean charges of an element differed by 0.01 e in the median, and by about 0.3 e at most, in perchlorates, where our DFT code's match a calculation with all the electrons."}, "notes": ["Sites are numbered by element in the order of the structure's list, and are given only where an element's atoms differ by 0.05 e or more.", "A Bader charge is not an oxidation state: in a salt it's usually smaller, and in an alloy it also counts how the atoms share the space.", "Our own script averages the atoms' charges, and gives any maximum of the density on a bond between two like atoms of a non-metal or metalloid to those atoms.", "The values leave out spin–orbit coupling.", "The remaining notes are on the crystal's structure and ground state.", "r²SCAN+rVV10 puts Cu's and Ag's filled d levels too high, so such a compound's gap is typically 0.6 to 1.1 eV too narrow, and can close.", "With spin–orbit coupling a gap in r²SCAN+rVV10 is usually too narrow, so it needn't be nearer the real one than the gap without."], "caution": "The crystal's structure or ground state is in some doubt; see the notes after the results.", "values": {"mean_charges_e": {"Ba": 1.42, "La": 1.72, "Cu": 0.16, "Te": -1.1}, "charges_of_unlike_sites_e": {"Te1": -1.08, "Te2": -1.07, "Te3": -1.14}, "mean_basin_volumes_Å3": {"Ba": 28.6, "La": 22.9, "Cu": 17.1, "Te": 43.5}}, "structure": {"cell": {"a": 11.927, "b": 4.52, "c": 14.762}, "sites": [["Ba", "4c", 0.2247, 0.25, 0.0031], ["La", "4c", 0.4854, 0.25, 0.7601], ["Cu", "4c", 0.2602, 0.25, 0.2835], ["Te", "4c", 0.0912, 0.25, 0.3987], ["Te", "4c", 0.2402, 0.25, 0.6806], ["Te", "4c", 0.4447, 0.25, 0.3844]], "relaxed_in": "r²SCAN+rVV10", "starting_structure": "a measured one from the Crystallography Open Database"}, "ground_state": {"method": "r²SCAN+rVV10", "program": "our DFT code", "energy_above_hull_meV_per_atom": 0, "magnetic_order": "none"}, "notes_on_the_results": {"notes": ["The remaining notes are on the crystal's structure and ground state.", "The ground state's band edges weren't searched for again with spin–orbit coupling, so its gap with that may be too wide."]}, "run_times": {"this_property": ["Our DFT code, r²SCAN+rVV10 single point with Bader charges (24 atoms, 60 k-points): 25 s on 16 vCPUs (AMD EPYC)."]}}